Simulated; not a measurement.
{"formula": "Y2Si", "space_group": "P-62m", "property": "plasma frequency and Fermi velocity", "method": {"name": "r²SCAN", "program": "The DFT code and BoltzTraP2 26.3.1", "known_error": "In our tests on 28 metals, its plasma frequencies missed the measured ones by 13% in the median and were mostly too high, most of all in the magnets Fe and FeSn, at 1.7 and 2.6 times the measured."}, "notes": ["BoltzTraP2 interpolated the bands from 108 irreducible k-points. The sums over the Fermi surface are at 300 K, without spin–orbit coupling. The plasma frequency is Drude's, unscreened. All electrons are taken to have one mean free path λ, which isn't calculated. Correlations that make electrons heavier are left out.", "These are the figures of the magnetic order that is given, and can change much with that order.", "The remaining notes are on the crystal's structure and ground state.", "r²SCAN can give a metal moments that are too large, or that the real one lacks, and can choose the wrong order."], "values": {"plasma_frequency_eV": 2.01, "rms_fermi_velocity_1e5_m_per_s": 3.41, "resistivity_times_mean_free_path_1e-16_ohm_m2": 44.3, "lowest_plasma_frequency_eV": 1.38, "highest_plasma_frequency_eV": 2.88, "resistivity_times_mean_free_path_along_best_axis_1e-16_ohm_m2": 21.8, "resistivity_times_mean_free_path_along_worst_axis_1e-16_ohm_m2": 91.3, "spin_polarisation_of_current_percent": 66}, "structure": {"cell": {"a": 7.886, "c": 4.249}, "sites": [["Y", "3f", 0.4094, 0, 0], ["Y", "3g", 0.7454, 0, 0.5], ["Si", "1a", 0, 0, 0], ["Si", "2d", "1/3", "2/3", 0.5]], "relaxed_in": "r²SCAN", "starting_structure": "a calculated one from the Open Quantum Materials Database"}, "ground_state": {"method": "r²SCAN", "program": "dft", "energy_above_hull_meV_per_atom": 35, "magnetic_order": "ferromagnetic"}, "notes_on_the_results": {"notes": ["The plasma frequency is 1.38 eV in the ab plane and 2.88 along c, with a root mean square of 2.01.", "The resistivity times λ is 91.3 × 10⁻¹⁶ Ω m² in the ab plane and 21.8 along c, with a harmonic mean of 44.3.", "The mean plasma frequency is 1.83 eV for the majority spin and 0.83 eV for the minority spin, which add in squares. In these sums the two spins have 0.30 and 0.04 states per eV and atom, with root-mean-square velocities of 3.29 and 4.25 × 10⁵ m/s. With one relaxation time, the current's spin polarisation is 66%, in favour of the majority spin."]}, "run_times": {"this_property": ["r²SCAN single point with band energies, 3 runs (9 atoms, 588 k-points, spin-polarised): from 17 s (bands at 42 k-points) to 31 s (bands at 320 k-points) on 16 vCPUs (AMD EPYC), summing to 73 s.", "BoltzTraP2, band interpolation and Boltzmann transport, 2 runs (9 atoms, 11 bands): 3 s (42 irreducible k-points) and 3 s (108 irreducible k-points) on 4 vCPUs (AMD EPYC).", "Together these used 20 vCPU-minutes."]}}